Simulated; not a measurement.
{"formula": "Ag3NbTe2S2", "space_group": "Cmm2", "property": "band gap under pressure", "method": {"name": "r²SCAN+rVV10, from cells of slightly less and more volume with the shape and atoms relaxed, at 0 K", "program": "dft", "known_error": "In our tests of r²SCAN on nine mostly stiff crystals without moments, the gap's dE/d ln V was on average 1.0 eV from the measured one and its dE/dP 7 meV per GPa, though a soft crystal's error per GPa can be many times that."}, "notes": ["The slopes leave out spin–orbit coupling, which can change them.", "The remaining notes are on the crystal's structure and ground state.", "r²SCAN+rVV10 puts Cu's and Ag's filled d levels too high, so such a compound's gap is typically 0.6 to 1.1 eV too narrow, and can close."], "caution": "Some of these results are doubtful; see the notes after them.", "structure": {"cell": {"a": 8.4, "b": 9.036, "c": 6.126}, "sites": [["Ag", "2a", 0, 0, 0], ["Ag", "4c", 0.25, 0.25, 0.4954], ["Nb", "2a", 0, 0, 0.4981], ["Te", "4d", 0.267, 0, 0.7504], ["S", "4e", 0, 0.2091, 0.2779]], "relaxed_in": "r²SCAN+rVV10", "starting_structure": "a calculated one from the Open Quantum Materials Database"}, "values": {"gap_slope_with_pressure_meV_per_GPa": -30.3, "gap_slope_with_log_volume_eV": 0.8, "least_direct_gap_slope_with_log_volume_eV": 0.95, "hydrostatic_bulk_modulus_GPa": 26.3}, "ground_state": {"method": "r²SCAN+rVV10", "program": "dft", "energy_above_hull_meV_per_atom": 137, "band_gap_eV": 1.23, "band_gap_with_spin_orbit_eV": 1.17, "magnetic_order": "none"}, "notes_on_the_results": {"notes": ["With 2% less and more volume (steps of 0.02 in ln V), and the shape and atoms relaxed, the pressure changes by +0.55 and −0.50 GPa, which is a bulk modulus of 26.3 GPa. Each 1% of volume changes a by 0.27%, b by 0.36% and c by 0.37%.", "The r²SCAN+rVV10 gap changes by −17 meV when squeezed and by +15 meV when stretched, so dE/d ln V is 0.80 eV and dE/dP is −30.3 meV per GPa.", "The least direct gap changes by −20 meV when squeezed and by +18 meV when stretched, so its dE/d ln V is 0.95 eV and its dE/dP is −36.2 meV per GPa.", "A slope of under 1 eV in the volume is within the method's error, so even its sign is unsure."]}, "run_times": {"this_property": ["r²SCAN+rVV10 relaxation in a fixed cell, 6 runs (8 atoms, 144 k-points): from 7 s (3 steps) to 24 s (5 steps) on 16 vCPUs (AMD EPYC), summing to 93 s.", "r²SCAN+rVV10 single point with band energies, 3 runs (8 atoms, 36 k-points, bands at 37 k-points): 18 to 19 s each on 4 vCPUs (AMD EPYC), summing to 56 s.", "Together these used 29 vCPU-minutes."]}}